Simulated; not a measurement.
{"subject": "A step of wet etching: the Si–N bond of Si(NHSiH₃)₂(NH₂)–NH₂, attacked in water by water, with 3 further water molecules", "context": "The cluster is a free molecule that stands for one site of silicon nitride, with no lattice to hold it. The etchant is met in rinses and every aqueous bath. Clusters and etchants are crossed systematically, so this needn't be a workable etch, and one step's rate isn't a film's etch rate.", "cluster_smiles": "N[Si:1](N[SiH3])(N[SiH3])[NH2:2]", "etchant_smiles": "[OH2:3]", "numbered_atoms": "1 is the centre, 2 leaves it, and 3 or an atom like it attacks. Protons on N, O, S and halogens are free to move, so the names are of the starting forms.", "total_charge": 0, "method": {"search": "A learned potential (OrbMol-v2), with a correction for the solvent that we fitted to DFT, searched at random for the complexes, intermediates and saddles, with protons passing directly or by way of the other molecules. It kept only paths on which the named etchant breaks the named bond, though a water may bind the centre too, and which leave the cluster's other bonds whole. So an attack by another of the molecules, on another bond or on a capping group may be faster. Most of that search ran on a quicker network that we taught to copy the potential, which then refined the lowest. All structures are closed shells, so no path by way of radicals, or of the solid's own electrons and holes, was searched.", "structures_and_vibrations": "B3LYP-D4 in PySCF, in a C-PCM continuum of water with SMD's radii (but at least 2 Å for metals), then converged the lowest candidates, followed each saddle downhill to both its ends by relaxations in short steps, and gave the vibrations, by differences of its forces. Its basis is def2-SVP on H to F, and def2-TZVP on heavier atoms without the main groups' f functions, with diffuse functions on N, chalcogens and halogens. Every structure, vibration and energy here is from DFT or beyond. ", "energies": "Final energies are single points by PySCF, in the def2-TZVPD basis with density fitting, in SMD's continuum of water at 25 °C, with SMD18's radii for Br and I and at least 2 Å for each metal. Elements past Kr have def2's scalar-relativistic core potentials, and there is no other relativity, no spin–orbit coupling and no counterpoise correction. The second continuum is C-PCM, with 1.2 times the van der Waals radii (1.32 Å for H, and at least 2.4 Å for metals) and no surface tensions. The values in a vacuum are on the same structures. There most ions with two or more negative charges don't bind their last electrons, which only the basis holds in. CCSD(T) is a composite estimate of its basis limit in a vacuum, with ωB97M-V's solvation energy added: Hartree–Fock in quadruple zeta, MP2's correlation extrapolated from triple and quadruple zeta (both by PySCF), and Psi4's DLPNO-CCSD(T) less its local MP2 in triple zeta, with its normal cut-offs, but for a tight one on pairs and looser ones on triples. The bases are jun-cc-pV(n+d)Z for H, B to F and Al to Cl, cc-pwCVnZ for the d block, and aug-cc-pwCVnZ less its highest diffuse shell for the heavier p block, with core potentials from Cu on. The d block's outer cores and the heavier p block's d shells are correlated, and other cores are frozen. On 14 small reactions of ours, the local approximation was 0.014 eV (0.6% of their mean size) from canonical CCSD(T) on average, and at most 0.04 eV (3%), and bound every complex a little too weakly.", "charges_and_bond_orders": "Charges, Wiberg's bond orders (both in intrinsic atomic orbitals) and frontier levels are ωB97M-V's in SMD. Atoms are numbered by their lines in that point's own structure, and angles are in degrees.", "free_energies": "A free energy adds to each method's energy the zero-point and thermal terms of a rigid rotor and harmonic oscillator, with Grimme's free-rotor entropy for soft modes, at 1 mol/L. Each state is the lowest arrangement that was found for it, with no symmetry number or entropy of conformers, so values are for one bond. Changes of conformer and of hydrogen bonds, the moves of protons away from an intermediate's centre or within the reactants' and products' complexes, and a metal's uptake of water are all taken to be fast.", "barriers_and_rates": "The barrier is the largest rise in free energy along the path, from the separate reactants, their complex, or any intermediate that is reached before that rise's top. B3LYP-D4, with estimated thermal terms, judges which minima off the path are so reached. But where such a minimum seemed deep enough to raise the barrier, and its way in lay within about 30 kJ/mol of that top, ωB97M-V at 25 °C settles it for all methods. Every method's barrier is along the path that is lowest by ωB97M-V, which needn't be its own lowest. Rates are Eyring's, with no tunnelling or recrossing. The continuum is that of pure water at 25 °C at every temperature, which is a rough stand-in for a hot or concentrated bath, and its own entropy is counted in the energy. Bringing molecules together costs a gas's entropy here, so a barrier from the separate reactants probably grows too fast with temperature, by roughly 15 kJ/mol in 100 K, and these rates give no reliable activation energy."}, "known_errors": "These calculations missed their check against measurements, in every method. On 31 measured rates of molecules in water, ωB97M-V's barriers are 13 kJ/mol (17%) off on average, which is over a hundredfold in rate. It orders 49 of 53 clearly different pairs of molecules' rates rightly, but its differences are about as far off as the measured ones are large. Against 19 etch rates of Si, Ge and their compounds, each taken as one site's barrier, it's 27 kJ/mol (30%) off, and orders only 16 of 21 clear pairs rightly, so it doesn't predict selectivities. Its 22 activation energies are 30 kJ/mol (51%) too low on average. No molecule tested an oxidation, fluoride's attack on Si, or any bond of Si or Ge but Si–O, and nothing tested HfO₂, ZrO₂, a low-k film or any III–V compound but AlN. For Si–N bonds, ωB97M-V's barriers are 38 kJ/mol (40%) too low on average against six etch rates of silicon nitride, and they wrongly make it faster than silica in dilute HF. In our own tests, three new searches in place of the one, with an earlier and less thorough way of following them up, moved 102 barriers by 4 kJ/mol (6%) on average, 13 of them by over 10, and by at most 26. Converging and vibrating the structures again in a triple-zeta basis on every atom moved 21 smaller cases' barriers by 1.2 kJ/mol (1.4%) on average, and by at most 4. The forces leave out the grid's response. Adding it, on a finer grid, moved 34 structures' free energies by 0.3 kJ/mol on average (0.4% of a typical barrier), and by at most 3.", "separate_reactants": {"about": "The zero of every level is the cluster alone at 1 mol/L, and the etchant together with its waters at 13.8 mol/L, which is pure water's 55.3 shared among such clusters, each in the continuum.", "cluster": {"centre": "Si2", "centre's_charge": 1.74, "centre's_neighbours": [{"atoms": "Si2–N3", "group": "NH₂, which leaves", "length_ang": 1.723, "bond_order": 0.78, "charge": -1.05, "hydrogen_bonds_accepted": 0}, {"atoms": "Si2–N1", "group": "NH₂", "length_ang": 1.717, "bond_order": 0.82, "charge": -1.05, "hydrogen_bonds_accepted": 0, "angle_from_the_leaving_atom": 124}, {"atoms": "Si2–N4", "group": "NH(Si)", "length_ang": 1.727, "bond_order": 0.76, "charge": -1.2, "hydrogen_bonds_accepted": 0, "angle_from_the_leaving_atom": 103}, {"atoms": "Si2–N6", "group": "NH(Si)", "length_ang": 1.727, "bond_order": 0.76, "charge": -1.2, "hydrogen_bonds_accepted": 0, "angle_from_the_leaving_atom": 103}], "highest_filled_eV": -9.36, "lowest_empty_eV": 0.837}, "etchant_with_its_waters": {"molecules": "4 H₂O", "highest_filled_eV": -11.552}}, "mechanism": "associative: the centre takes a new group, and the bond breaks afterwards", "lowest_path_found": [{"point": "the reactants' complex", "molecules": "Si₃H₁₂N₄ + 4 H₂O", "free_energy_at_25_C_kJ_per_mol": {"ωB97M-V": 16.2, "PBE0-D3(BJ)": 7.4, "r²SCAN-D4": 8.4, "LC-ωPBE-D3(BJ)": 14.3, "CCSD(T)": 19.5, "ωB97M-V in C-PCM": 19.5}, "energy_without_thermal_terms_by_ωB97M-V_kJ_per_mol": -36.3, "centre": "Si2", "centre's_charge": 1.76, "centre's_neighbours": [{"atoms": "Si2–N7", "group": "NH₂, which leaves", "length_ang": 1.738, "bond_order": 0.76, "charge": -1.0, "hydrogen_bonds_accepted": 1}, {"atoms": "Si2–N1", "group": "NH₂", "length_ang": 1.736, "bond_order": 0.76, "charge": -1.01, "hydrogen_bonds_accepted": 1, "angle_from_the_leaving_atom": 105}, {"atoms": "Si2–N3", "group": "NH(Si)", "length_ang": 1.727, "bond_order": 0.76, "charge": -1.19, "hydrogen_bonds_accepted": 0, "angle_from_the_leaving_atom": 116}, {"atoms": "Si2–N5", "group": "NH(Si)", "length_ang": 1.71, "bond_order": 0.8, "charge": -1.19, "hydrogen_bonds_accepted": 0, "angle_from_the_leaving_atom": 108}]}, {"point": "saddle 1", "what": "Between the two ends of its descents, Si2–O10 forms.", "unstable_mode_per_cm": "114i", "that_mode_mostly_changes": ["Si2–O10"], "free_energy_at_25_C_kJ_per_mol": {"ωB97M-V": 81.8, "PBE0-D3(BJ)": 74.7, "r²SCAN-D4": 69.7, "LC-ωPBE-D3(BJ)": 76.8, "CCSD(T)": 91.8, "ωB97M-V in C-PCM": 85.0}, "energy_without_thermal_terms_by_ωB97M-V_kJ_per_mol": 30.7, "centre": "Si2", "centre's_charge": 1.74, "centre's_neighbours": [{"atoms": "Si2–N7", "group": "NH₃, which leaves", "length_ang": 1.849, "bond_order": 0.55, "charge": -0.79, "hydrogen_bonds_accepted": 0}, {"atoms": "Si2–N1", "group": "NH₂", "length_ang": 1.699, "bond_order": 0.86, "charge": -1.03, "hydrogen_bonds_accepted": 0, "angle_from_the_leaving_atom": 114}, {"atoms": "Si2–N3", "group": "NH(Si)", "length_ang": 1.737, "bond_order": 0.75, "charge": -1.19, "hydrogen_bonds_accepted": 0, "angle_from_the_leaving_atom": 100}, {"atoms": "Si2–N5", "group": "NH(Si)", "length_ang": 1.706, "bond_order": 0.81, "charge": -1.18, "hydrogen_bonds_accepted": 0, "angle_from_the_leaving_atom": 110}, {"atoms": "Si2–O10", "group": "OH", "length_ang": 2.622, "bond_order": 0.14, "charge": -0.92, "hydrogen_bonds_accepted": 2, "angle_from_the_leaving_atom": 75}]}, {"point": "intermediate 1", "what": "an adduct", "molecules": "Si₃H₁₄N₄O + 3 H₂O", "free_energy_at_25_C_kJ_per_mol": {"ωB97M-V": -6.7, "PBE0-D3(BJ)": -7.7, "r²SCAN-D4": -13.5, "LC-ωPBE-D3(BJ)": -7.7, "CCSD(T)": -2.0, "ωB97M-V in C-PCM": -3.3}, "energy_without_thermal_terms_by_ωB97M-V_kJ_per_mol": -69.0, "note": "It's the same molecule as intermediate 2, but for its conformer and any protons away from the centre, with a like group named as the one that leaves. So no saddle need be crossed between them.", "centre": "Si2", "centre's_charge": 1.72, "centre's_neighbours": [{"atoms": "Si2–N7", "group": "NH₃, which leaves", "length_ang": 2.113, "bond_order": 0.35, "charge": -0.77, "hydrogen_bonds_accepted": 0}, {"atoms": "Si2–N1", "group": "NH₂", "length_ang": 1.767, "bond_order": 0.71, "charge": -0.99, "hydrogen_bonds_accepted": 1, "angle_from_the_leaving_atom": 85}, {"atoms": "Si2–N3", "group": "NH(Si)", "length_ang": 1.747, "bond_order": 0.73, "charge": -1.18, "hydrogen_bonds_accepted": 0, "angle_from_the_leaving_atom": 86}, {"atoms": "Si2–N5", "group": "NH(Si)", "length_ang": 1.745, "bond_order": 0.74, "charge": -1.18, "hydrogen_bonds_accepted": 0, "angle_from_the_leaving_atom": 87}, {"atoms": "Si2–O8", "group": "OH", "length_ang": 1.728, "bond_order": 0.59, "charge": -0.93, "hydrogen_bonds_accepted": 0, "angle_from_the_leaving_atom": 179}]}, {"point": "saddle 2", "what": "Between the two ends of its descents, Si2–N7 breaks.", "unstable_mode_per_cm": "105i", "that_mode_mostly_changes": ["Si2–N7"], "free_energy_at_25_C_kJ_per_mol": {"ωB97M-V": -3.2, "PBE0-D3(BJ)": -2.5, "r²SCAN-D4": -8.4, "LC-ωPBE-D3(BJ)": -1.4, "CCSD(T)": 2.6, "ωB97M-V in C-PCM": -1.6}, "energy_without_thermal_terms_by_ωB97M-V_kJ_per_mol": -56.8, "centre": "Si2", "centre's_charge": 1.76, "centre's_neighbours": [{"atoms": "Si2–N7", "group": "NH₃, which leaves", "length_ang": 2.619, "bond_order": 0.16, "charge": -0.83, "hydrogen_bonds_accepted": 0}, {"atoms": "Si2–N1", "group": "NH₂", "length_ang": 1.752, "bond_order": 0.73, "charge": -1.0, "hydrogen_bonds_accepted": 1, "angle_from_the_leaving_atom": 78}, {"atoms": "Si2–N3", "group": "NH(Si)", "length_ang": 1.728, "bond_order": 0.76, "charge": -1.18, "hydrogen_bonds_accepted": 0, "angle_from_the_leaving_atom": 81}, {"atoms": "Si2–N5", "group": "NH(Si)", "length_ang": 1.729, "bond_order": 0.75, "charge": -1.18, "hydrogen_bonds_accepted": 0, "angle_from_the_leaving_atom": 80}, {"atoms": "Si2–O8", "group": "OH", "length_ang": 1.675, "bond_order": 0.68, "charge": -0.93, "hydrogen_bonds_accepted": 0, "angle_from_the_leaving_atom": 179}]}, {"point": "the products' complex", "molecules": "Si₃H₁₁N₃O + NH₃ + 3 H₂O", "free_energy_at_25_C_kJ_per_mol": {"ωB97M-V": -35.5, "PBE0-D3(BJ)": -42.7, "r²SCAN-D4": -45.9, "LC-ωPBE-D3(BJ)": -37.9, "CCSD(T)": -32.4, "ωB97M-V in C-PCM": -36.0}, "energy_without_thermal_terms_by_ωB97M-V_kJ_per_mol": -81.2, "centre": "Si2", "centre's_charge": 1.8, "centre's_neighbours": [{"atoms": "Si2–N7", "group": "NH₃, which leaves", "length_ang": 3.734, "bond_order": 0, "charge": -0.81, "hydrogen_bonds_accepted": 1}, {"atoms": "Si2–N1", "group": "NH₂", "length_ang": 1.735, "bond_order": 0.75, "charge": -1.01, "hydrogen_bonds_accepted": 1}, {"atoms": "Si2–N3", "group": "NH(Si)", "length_ang": 1.725, "bond_order": 0.75, "charge": -1.2, "hydrogen_bonds_accepted": 0}, {"atoms": "Si2–N5", "group": "NH(Si)", "length_ang": 1.713, "bond_order": 0.78, "charge": -1.2, "hydrogen_bonds_accepted": 0}, {"atoms": "Si2–O10", "group": "OH", "length_ang": 1.64, "bond_order": 0.76, "charge": -0.92, "hydrogen_bonds_accepted": 1}]}], "barrier": {"at_25_C_kJ_per_mol": {"ωB97M-V": 81.8, "PBE0-D3(BJ)": 74.7, "r²SCAN-D4": 69.7, "LC-ωPBE-D3(BJ)": 76.8, "CCSD(T)": 91.8, "ωB97M-V in C-PCM": 85.0}, "range_over_the_methods_kJ_per_mol": 22.1, "that_range_as_percent_of_ωB97M-V's_barrier": 27, "by_ωB97M-V_it_runs": "from the separate reactants to saddle 1", "its_parts_by_ωB97M-V_kJ_per_mol": {"energy_in_a_vacuum": 41.9, "the_continuum": -11.2, "zero_point_energy": 5.3, "thermal_enthalpy": -1.6, "minus_T_times_entropy": 47.4}, "the_same_rise_by_the_structures'_B3LYP-D4_kJ_per_mol": 77.3}, "rates": [{"celsius": 25, "barrier_by_ωB97M-V_kJ_per_mol": 81.8, "log10_of_the_rate_per_second_in_pure_water": {"ωB97M-V": -1.5, "PBE0-D3(BJ)": -0.3, "r²SCAN-D4": 0.6, "LC-ωPBE-D3(BJ)": -0.7, "CCSD(T)": -3.3, "ωB97M-V in C-PCM": -2.1}}, {"celsius": 80, "barrier_by_ωB97M-V_kJ_per_mol": 91.2, "log10_of_the_rate_per_second_in_pure_water": {"ωB97M-V": -0.6, "PBE0-D3(BJ)": 0.4, "r²SCAN-D4": 1.2, "LC-ωPBE-D3(BJ)": 0.1, "CCSD(T)": -2.1, "ωB97M-V in C-PCM": -1.1}}, {"celsius": 160, "barrier_by_ωB97M-V_kJ_per_mol": 105.0, "log10_of_the_rate_per_second_in_pure_water": {"ωB97M-V": 0.3, "PBE0-D3(BJ)": 1.1, "r²SCAN-D4": 1.8, "LC-ωPBE-D3(BJ)": 0.9, "CCSD(T)": -0.9, "ωB97M-V in C-PCM": -0.1}}], "another_path": {"mechanism": "associative: the centre takes a new group, and the bond breaks afterwards", "points": ["the reactants' complex", {"point": "saddle 3", "what": "Between the two ends of its descents, Si2–O10 forms.", "unstable_mode_per_cm": "120i", "that_mode_mostly_changes": ["Si2–O10"], "free_energy_at_25_C_kJ_per_mol": {"ωB97M-V": 82.0, "PBE0-D3(BJ)": 74.8, "r²SCAN-D4": 69.8, "LC-ωPBE-D3(BJ)": 77.0, "CCSD(T)": 92.1, "ωB97M-V in C-PCM": 85.4}, "energy_without_thermal_terms_by_ωB97M-V_kJ_per_mol": 30.7, "centre": "Si2", "centre's_charge": 1.74, "centre's_neighbours": [{"atoms": "Si2–N7", "group": "NH₂, which leaves", "length_ang": 1.699, "bond_order": 0.86, "charge": -1.03, "hydrogen_bonds_accepted": 0}, {"atoms": "Si2–N1", "group": "NH₃", "length_ang": 1.85, "bond_order": 0.54, "charge": -0.79, "hydrogen_bonds_accepted": 0, "angle_from_the_leaving_atom": 114}, {"atoms": "Si2–N3", "group": "NH(Si)", "length_ang": 1.737, "bond_order": 0.74, "charge": -1.19, "hydrogen_bonds_accepted": 0, "angle_from_the_leaving_atom": 103}, {"atoms": "Si2–N5", "group": "NH(Si)", "length_ang": 1.706, "bond_order": 0.81, "charge": -1.18, "hydrogen_bonds_accepted": 0, "angle_from_the_leaving_atom": 122}, {"atoms": "Si2–O10", "group": "OH", "length_ang": 2.613, "bond_order": 0.14, "charge": -0.92, "hydrogen_bonds_accepted": 2, "angle_from_the_leaving_atom": 80}]}, {"point": "intermediate 2", "what": "an adduct", "molecules": "Si₃H₁₄N₄O + 3 H₂O", "free_energy_at_25_C_kJ_per_mol": {"ωB97M-V": -6.9, "PBE0-D3(BJ)": -6.0, "r²SCAN-D4": -13.1, "LC-ωPBE-D3(BJ)": -8.8, "CCSD(T)": -3.1, "ωB97M-V in C-PCM": 0.5}, "energy_without_thermal_terms_by_ωB97M-V_kJ_per_mol": -68.7, "note": "It's the same molecule as intermediate 1, but for its conformer and any protons away from the centre, with a like group named as the one that leaves. So no saddle need be crossed between them.", "centre": "Si2", "centre's_charge": 1.72, "centre's_neighbours": [{"atoms": "Si2–N7", "group": "NH₂, which leaves", "length_ang": 1.766, "bond_order": 0.72, "charge": -1.0, "hydrogen_bonds_accepted": 1}, {"atoms": "Si2–N1", "group": "NH₃", "length_ang": 2.107, "bond_order": 0.36, "charge": -0.77, "hydrogen_bonds_accepted": 0, "angle_from_the_leaving_atom": 85}, {"atoms": "Si2–N3", "group": "NH(Si)", "length_ang": 1.743, "bond_order": 0.74, "charge": -1.18, "hydrogen_bonds_accepted": 0, "angle_from_the_leaving_atom": 121}, {"atoms": "Si2–N5", "group": "NH(Si)", "length_ang": 1.747, "bond_order": 0.73, "charge": -1.18, "hydrogen_bonds_accepted": 0, "angle_from_the_leaving_atom": 117}, {"atoms": "Si2–O10", "group": "OH", "length_ang": 1.742, "bond_order": 0.57, "charge": -0.9, "hydrogen_bonds_accepted": 1, "angle_from_the_leaving_atom": 95}]}, "intermediate 1", "saddle 2", "the products' complex"], "barrier_at_25_C_kJ_per_mol": {"ωB97M-V": 82.0, "PBE0-D3(BJ)": 74.8, "r²SCAN-D4": 69.8, "LC-ωPBE-D3(BJ)": 77.0, "CCSD(T)": 92.1, "ωB97M-V in C-PCM": 85.4}}, "net_reaction": {"about": "That bond's reaction with the neutral reagent, between separate molecules in the continuum with no explicit water, each at 1 mol/L but for water, which is pure. Against eight measured equilibria, ωB97M-V's net reactions are 28 kJ/mol (109%) too favourable for the four in which HF replaces a borate's OH, and 6 (47%) off on average for the rest.", "smiles": "N[Si](N)(N[SiH3])N[SiH3] + O >> N + N[Si](O)(N[SiH3])N[SiH3]", "free_energy_at_25_C_kJ_per_mol": {"ωB97M-V": -49.8, "PBE0-D3(BJ)": -46.9, "r²SCAN-D4": -51.9, "LC-ωPBE-D3(BJ)": -47.0, "CCSD(T)": -48.9, "ωB97M-V in C-PCM": -56.0}, "energy_without_thermal_terms_by_ωB97M-V_kJ_per_mol": -38.3}, "other_saddles_or_held_points": {"about": "These are the structures' own B3LYP-D4 energies, with no thermal terms, above the reactants' complex. None is on the paths above.", "list": [{"between": ["intermediate 1", "an adduct"], "is_a_saddle": true, "energy_kJ_per_mol": 66.2, "changing_bonds_ang": ["O–H 1.13", "O–H 1.46", "O–H 1.05", "O–H 1.32"]}, {"between": ["the reactants' complex", "an adduct"], "is_a_saddle": true, "energy_kJ_per_mol": 84.5, "changing_bonds_ang": ["Si–O 2.73"]}]}, "starts_in_the_search": 8588, "series": ["Si–NH₂, with NH₂ or NHSiH₃ on the centre, in which what changes is the number of NHSiH₃ groups on the centre", "Si(NHSiH₃)₂(NH₂)–NH₂ with each etchant"], "structures_ang": {"the separate cluster": ["N -2.078 -1.458 -0.126", "Si -0.740 -0.382 -0.084", "N -0.831 1.268 -0.572", "N 0.408 -1.050 -1.188", "Si 1.712 -0.251 -1.990", "N -0.308 -0.267 1.584", "Si 0.581 0.983 2.375", "H -2.837 -1.350 0.543", "H -2.434 -1.792 -1.020", "H -0.946 1.498 -1.558", "H -1.343 1.936 0.000", "H 0.391 -2.064 -1.290", "H 2.580 0.507 -1.050", "H 2.537 -1.284 -2.667", "H 1.243 0.717 -3.017", "H -0.499 -1.092 2.153", "H 1.868 1.288 1.695", "H -0.177 2.261 2.452", "H 0.874 0.532 3.760"], "the reactants' complex": ["N 0.068 -1.182 -1.284", "Si 0.982 0.057 -0.482", "N 2.636 -0.431 -0.403", "Si 3.366 -1.877 -1.007", "N 0.474 0.311 1.130", "Si 1.204 -0.332 2.557", "N 0.653 1.505 -1.386", "O -2.008 2.246 -1.005", "O -2.205 1.860 1.767", "O -2.676 -0.475 -1.159", "O -3.136 -0.779 1.513", "H 0.061 -2.101 -0.840", "H 0.228 -1.309 -2.286", "H 3.288 0.236 0.015", "H 3.283 -1.989 -2.488", "H 2.719 -3.092 -0.447", "H 4.797 -1.864 -0.614", "H -0.393 0.838 1.286", "H 2.527 0.279 2.858", "H 1.416 -1.801 2.467", "H 0.293 -0.051 3.695", "H 0.762 1.425 -2.399", "H 1.179 2.328 -1.084", "H -2.236 3.004 -1.564", "H -1.043 2.044 -1.185", "H -2.192 2.107 0.817", "H -2.596 0.958 1.772", "H -1.726 -0.760 -1.227", "H -2.616 0.505 -1.198", "H -3.025 -0.735 0.527", "H -4.083 -0.926 1.654"], "saddle 1": ["N 2.136 0.127 -0.811", "Si 0.459 0.246 -0.565", "N -0.081 1.236 -1.885", "Si 0.503 1.280 -3.511", "N -0.545 -1.133 -0.623", "Si -1.906 -1.357 -1.665", "N -0.019 1.319 0.863", "O -0.938 -1.868 2.799", "O 2.077 0.883 2.882", "O 1.162 -1.096 1.575", "O -2.366 0.318 2.139", "H 2.635 0.909 -1.229", "H 2.722 -0.392 -0.165", "H -0.875 1.852 -1.705", "H 1.717 2.128 -3.670", "H -0.562 1.836 -4.382", "H 0.862 -0.083 -3.976", "H -0.406 -1.818 0.117", "H -2.519 -2.660 -1.302", "H -2.937 -0.297 -1.508", "H -1.534 -1.397 -3.102", "H -0.154 2.295 0.578", "H 0.704 1.319 1.608", "H -1.916 -0.526 2.417", "H -0.734 -1.921 3.744", "H 1.823 0.013 2.391", "H 2.927 1.155 2.505", "H 1.762 -1.821 1.352", "H -0.052 -1.596 2.333", "H -3.033 0.047 1.490", "H -0.912 1.002 1.309"], "intermediate 1": ["N 1.489 0.211 0.783", "Si -0.233 0.603 0.714", "N -0.851 1.216 -0.800", "Si -1.681 0.246 -1.954", "N -1.188 0.732 2.169", "Si -2.097 -0.565 2.842", "N 0.397 2.584 1.095", "O -0.785 -1.004 0.405", "O 1.909 -1.945 -2.716", "O 1.081 -2.971 -0.306", "O 2.505 0.532 -1.759", "H 2.095 0.785 1.368", "H 2.121 0.448 -0.830", "H -0.768 2.201 -1.041", "H -0.877 -0.865 -2.526", "H -2.962 -0.338 -1.474", "H -2.027 1.150 -3.091", "H -1.234 1.609 2.683", "H -2.700 -0.044 4.105", "H -3.227 -1.042 2.002", "H -1.287 -1.755 3.217", "H 1.703 -0.767 0.976", "H 0.852 2.688 2.006", "H -0.132 -1.692 0.162", "H 1.066 2.917 0.395", "H 0.667 -3.833 -0.462", "H 1.093 -1.851 -3.231", "H 1.385 -2.666 -1.197", "H -0.386 3.244 1.086", "H 2.126 -1.021 -2.424", "H 1.948 1.193 -2.196"], "saddle 2": ["N 1.416 0.061 0.905", "Si -0.304 0.302 0.680", "N -1.258 0.767 2.043", "Si -2.307 -0.260 2.948", "N -0.734 0.957 -0.862", "Si -1.695 0.157 -2.048", "N 0.548 2.762 0.968", "O -0.870 -1.267 0.523", "O 1.842 -1.949 -2.774", "O 0.677 -3.194 -0.637", "O 2.693 0.310 -1.529", "H 1.907 0.742 1.480", "H 2.216 0.239 -0.644", "H -1.224 1.736 2.346", "H -3.444 -0.803 2.157", "H -1.609 -1.424 3.556", "H -2.876 0.559 4.052", "H -0.468 1.912 -1.085", "H -1.060 -1.070 -2.600", "H -3.039 -0.242 -1.549", "H -1.890 1.110 -3.173", "H 1.651 -0.871 1.253", "H 0.956 2.941 1.889", "H -0.289 -1.948 0.106", "H 1.274 2.989 0.284", "H 1.133 -2.776 -1.412", "H 1.091 -1.705 -3.337", "H 1.392 -3.496 -0.057", "H -0.193 3.455 0.843", "H 2.149 -1.092 -2.375", "H 2.316 1.097 -1.951"], "the products' complex": ["N 0.586 -2.069 -0.332", "Si -0.316 -0.598 -0.151", "N -1.716 -0.547 -1.158", "Si -2.546 0.813 -1.828", "N -0.820 -0.473 1.482", "Si -2.437 -0.316 2.061", "N 1.081 1.244 -3.082", "O 1.654 2.180 1.490", "O 2.727 -2.023 1.486", "O 0.672 0.655 -0.529", "O 1.797 -0.036 3.221", "H 0.802 0.474 -3.695", "H 1.013 -2.226 -1.247", "H -2.095 -1.460 -1.418", "H -2.279 0.992 -3.282", "H -2.096 2.034 -1.120", "H -4.016 0.662 -1.668", "H -0.082 -0.430 2.192", "H -2.378 -0.183 3.539", "H -3.280 -1.495 1.729", "H -3.135 0.876 1.509", "H 0.104 -2.926 -0.054", "H 2.057 1.456 -3.299", "H 0.850 0.879 -1.518", "H 0.532 2.059 -3.369", "H 2.169 -0.733 2.634", "H 2.526 2.512 1.230", "H 1.994 -2.041 0.808", "H 3.510 -1.727 0.998", "H 1.326 1.673 0.705", "H 1.797 0.774 2.665"], "saddle 3": ["N -0.799 -0.307 1.358", "Si 0.154 0.758 0.183", "N 1.472 1.245 1.204", "Si 2.405 2.698 1.142", "N 0.877 -0.212 -1.021", "Si 2.535 -0.697 -1.087", "N -0.606 2.228 -0.199", "O -0.421 -3.071 0.728", "O -3.585 0.277 0.673", "O -1.895 -0.110 -1.187", "O -1.745 -2.629 -1.577", "H -0.534 -0.127 2.333", "H -0.638 -1.326 1.179", "H 1.785 0.574 1.907", "H 1.692 3.868 1.726", "H 3.654 2.484 1.915", "H 2.748 3.058 -0.257", "H 0.237 -0.646 -1.683", "H 2.969 -1.443 0.125", "H 3.467 0.447 -1.254", "H 2.678 -1.596 -2.261", "H -1.822 -0.146 1.286", "H -0.620 2.977 0.491", "H -0.859 -2.988 -0.163", "H -1.436 2.246 -0.784", "H -1.811 -1.599 -1.483", "H -4.178 -0.488 0.709", "H 0.516 -3.226 0.536", "H -3.004 0.136 -0.167", "H -1.220 -2.785 -2.375", "H -2.016 0.402 -1.998"], "intermediate 2": ["N 1.787 1.718 1.537", "Si 0.462 0.333 0.662", "N 1.291 -0.899 1.575", "Si 0.873 -2.564 1.708", "N 1.099 0.875 -0.872", "Si 0.862 0.082 -2.382", "N -0.817 1.303 1.398", "O -3.001 0.263 -1.142", "O -1.200 -3.101 -1.473", "O -0.630 -0.820 -0.055", "O -1.992 2.782 -0.618", "H 2.763 1.530 1.288", "H 1.742 1.714 2.560", "H 2.112 -0.637 2.114", "H 1.812 -3.166 2.696", "H 1.021 -3.332 0.443", "H -0.508 -2.800 2.204", "H 1.785 1.627 -0.899", "H 1.700 0.803 -3.381", "H -0.538 0.117 -2.879", "H 1.295 -1.340 -2.392", "H 1.593 2.679 1.241", "H -0.588 1.916 2.179", "H -2.958 0.052 -2.087", "H -1.653 0.776 1.648", "H -1.308 3.021 -1.263", "H -0.436 -3.695 -1.502", "H -2.717 1.208 -1.081", "H -0.888 -2.325 -0.948", "H -1.495 2.323 0.126", "H -1.466 -0.443 -0.404"]}, "run_times": ["search by a learned potential (OrbMol-v2) plus a model of solvation (31 atoms): 1,152 s on 32 vCPUs (AMD EPYC).", "convergence of saddles, with the descents to their ends, by B3LYP-D4 in C-PCM water, in PySCF, 5 runs (31 atoms): 800 to 1,630 s each on 8 vCPUs (AMD EPYC, Intel Xeon).", "relaxation of the lowest candidates by B3LYP-D4 in C-PCM water, in PySCF, 6 runs (18 to 31 atoms): 179 to 717 s each on 8 vCPUs (AMD EPYC, Intel Xeon).", "vibrations by B3LYP-D4 in C-PCM water, in PySCF, 7 runs (31 atoms): 629 to 761 s each on 32 vCPUs (AMD EPYC, Intel Xeon).", "def2-TZVPD single points in PySCF, in four functionals in SMD water, and in ωB97M-V also in C-PCM and a vacuum, 14 runs (3 to 31 atoms): 14 to 1,237 s each on 4 vCPUs (AMD EPYC).", "search by a learned potential (OrbMol-v2) plus a model of solvation, 4 runs (12 to 19 atoms): 147 to 451 s each on 16 vCPUs (AMD EPYC).", "vibrations by B3LYP-D4 in C-PCM water, in PySCF, 2 runs (18 to 19 atoms): 224 to 234 s each on 16 vCPUs (AMD EPYC).", "relaxation of the lowest candidates by B3LYP-D4 in C-PCM water, in PySCF, 3 runs (3 to 12 atoms): 17 to 133 s each on 4 vCPUs (AMD EPYC, Intel Xeon).", "vibrations by B3LYP-D4 in C-PCM water, in PySCF, 3 runs (3 to 12 atoms): 7 to 235 s each on 4 vCPUs (AMD EPYC, Intel Xeon).", "search by a learned potential (OrbMol-v2) plus a model of solvation, 2 runs (3 to 4 atoms): 10 to 14 s each on 4 vCPUs (AMD EPYC)."]}